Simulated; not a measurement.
{"step": "SiHCl2* → SiCl2* + H*", "face": "W(110)", "about": "Part of a network of reactions for the thermal atomic layer deposition of W on itself. The slab was cut from the crystal at rev-vdW-DF2's lattice (a = 3.172 Å), and is 6.7 Å thick, with its lowest 50% of atoms held. In rev-vdW-DF2's tests of this slab with Cl, CO and an adatom, a finer k-mesh than the energies' moved an energy of adsorption by up to 0.04 eV (2.1%), a wider cell (where the site was the same) by 0.010 eV (0.5%), and more held layers by 0.02 eV (0.8%), where the percentages are of those energies' mean size.", "method": "Plane-wave PAW DFT in our DFT code. rev-vdW-DF2 made the structures and vibrations, from starts that learned potentials proposed, and r²SCAN+rVV10, optB88-vdW and RPBE are single points on those structures. optB88-vdW is close kin to rev-vdW-DF2, so their agreement shows little, and RPBE has no dispersion, so it binds large fragments too weakly. A star marks what is adsorbed. Each fragment is alone in its cell on a clean face, where a film that grows is crowded and rough. Energies are electronic, with no zero-point energy unless they say so. The slab is W64, with its lowest 32 atoms held, in a cell of 1.14 nm² by 25 Å, with a dipole correction. Its k-mesh is 3×3 for structures and 3×3 for energies, which are extrapolated from a Gaussian smearing of 0.2 eV. Each energy had a search for lower electronic states. rev-vdW-DF2's also tested for a magnet, and the other methods have spin only where it found one. Wavenumbers are with the slab held still, so by the reduced mass the stretch of a bond to one of its atoms is too low, by up to about half where that atom is much the lighter. Reactants and products are each at their lowest found, and apart, from runs that aren't among those timed here. Atoms count as bonded within 1.22 times the sum of their covalent radii plus 0.1 Å, and hollows of different stacking aren't told apart.", "search": "The learned potential PET-MAD began 18 scans and 40 guesses with the bonds half made, and refined the lowest, which it also tried at 24 other places. Another learned potential climbed from 32 copies of the lowest tops. DFT tried 1 of the lowest paths, and a lower one may exist. Moves between sites and conformers are taken to be faster than the step. One calculator jumped between all these structures, which is the likely cause of any warning on its trajectory's energy.", "known_errors": ["Against 15 barriers of small molecules on Ru, Rh, Ir and NiAl, derived from measurements (three are those of functionals that match molecular beams, one of them RPBE), the mean absolute error was 0.41 eV (46% of the mean size) in rev-vdW-DF2, 0.50 (55%) in r²SCAN+rVV10, 0.35 (39%) in optB88-vdW and 0.16 (18%) in RPBE. On average rev-vdW-DF2 put the 7 from the gas 0.56 eV (77%) too low, the 5 splittings on the surface 0.29 eV (31%) too low and the 3 recombinations 0.28 eV (22%) too high. In rev-vdW-DF2, 29 differences between them of over 0.2 eV (0.87 on average) were 58% off, and 86% had the right sign. So rev-vdW-DF2 missed our pass mark (0.2 eV and 25%, with differences under 50% off and 85% right in sign). RPBE met it. Trends between faces are barely tested. No measured case had a halogen, a precursor or a large ligand, or was on Mo or a silicide.", "A random 162 steps were searched again on PET-MAD alone, about three times as hard and from another seed. In rev-vdW-DF2 its top was over 0.1 eV lower (about 14% of a typical barrier) in 24, and that much higher in 11. Only 10 of the lower ones were converged saddles that lead to the products, and those were at most 0.5 eV lower.", "As a test of the program alone, VASP made r²SCAN+rVV10 single points on the same structures for 1099 steps of smaller fragments without spin. Its barriers differed from our DFT code's by a mean 0.004 eV (0.6% of their mean size), and by at most 0.03."], "outcome": "The top is a saddle that was converged on DFT's forces, with a negative curvature along its mode. DFT relaxations from its two sides gave the structures before and after it. Those could stop at 0.05 eV/Å, so either may be a shelf and no true minimum.", "top_above_the_reactants_eV": {"rev-vdW-DF2": 0.12, "r²SCAN+rVV10": 0.12, "optB88-vdW": 0.14, "RPBE": 0.12, "range": "0.02 eV, 16% of their mean size (0.02 eV without RPBE)"}, "reaction_energy_eV": {"rev-vdW-DF2": -0.19, "r²SCAN+rVV10": -0.24, "optB88-vdW": -0.12, "RPBE": 0.01, "range": "0.25 eV, 179% of their mean size (0.12 eV without RPBE)", "signs": "too near zero to tell"}, "rates": {"about": "By transition-state theory, at kT/h over the highest in free energy of the top and the two sides, with no tunnelling, diffusion or count of equivalent paths. Where two fragments meet, a constant is per site, and is to be multiplied by both coverages. The adsorbate's atoms vibrate harmonically on a rigid slab, with imaginary modes and those under 50 cm⁻¹ raised to that, which understates the entropy of what is loosely bound.", "°C": [200, 300, 400], "forward": {"rev-vdW-DF2_zero_point_change_to_the_top_eV": -0.08, "rev-vdW-DF2_prefactor_over_the_top_at_300_°C_per_s": "1.7e+13", "log10_rate_constant_per_s": {"rev-vdW-DF2": [12.7, 12.8, 13.0], "r²SCAN+rVV10": [12.6, 12.8, 12.9], "optB88-vdW": [12.5, 12.7, 12.8], "RPBE": [12.7, 12.8, 13.0], "range": [0.2, 0.1, 0.2], "range_without_RPBE": [0.2, 0.1, 0.2]}}, "backward": {"rev-vdW-DF2_zero_point_change_to_the_top_eV": -0.04, "rev-vdW-DF2_prefactor_over_the_top_at_300_°C_per_s": "2.1e+13", "log10_rate_constant_per_s": {"rev-vdW-DF2": [10.4, 10.9, 11.3], "r²SCAN+rVV10": [9.8, 10.4, 10.9], "optB88-vdW": [10.9, 11.4, 11.7], "RPBE": [12.5, 12.7, 12.8], "range": [2.7, 2.3, 1.9], "range_without_RPBE": [1.1, 1.0, 0.8]}}}, "in_rev-vdW-DF2": {"apart": {"SiHCl2*": "Si to 3 W; H to 1 W; Cl to 1 W", "SiCl2*": "Cl to 1 W (×2); Si to 3 W", "H*": "H to 3 W"}, "along_the_path": {"before": {"eV_against_the_top_on_the_structures_mesh": -0.13, "parting_Si2–H3_Å": 1.69, "bonded": "Si to 3 W; H to 1 W; Cl to 1 W"}, "top": {"eV_against_the_top_on_the_structures_mesh": 0.0, "parting_Si2–H3_Å": 2.18, "bonded": "Si to 3 W; H to 1 W; Cl to 1 W"}, "after": {"eV_against_the_top_on_the_structures_mesh": -0.86, "parting_Si2–H3_Å": 3.09, "bonded": "Si to 3 W; H to 2 W; Cl to 3 W"}}, "at_the_top": {"bonds_to_the_slab_Å": {"Si2–W(s)": [2.48, 2.52, 3.02], "H3–W(s)": [1.8], "Cl4–W(s)": [2.57]}, "own_bonds_Å": {"Cl1–Si2": 2.08, "Si2–Cl4": 2.25}, "bader_charge_e": -0.67, "bader_charges_e": {"Cl1": -0.73, "Si2": 1.05, "H3": -0.32, "Cl4": -0.67}, "work_function_eV": {"clean": 5.02, "with_it": 5.18}, "d_band_centre_of_the_bonded_atoms_when_clean_eV": 0.0, "largest_move_of_a_slab_atom_Å": 0.08, "wavenumbers_cm-1": "622i 53 63 73 122 180 202 226 320 342 537 1692", "structure_Å": "Cl1 0.00 0.00 3.93; Si2 0.12 -0.89 2.05; H3 -1.98 -0.42 1.71; Cl4 -0.23 -3.03 2.63; W(s) -1.34 -0.49 0.03; W(s) -0.40 -3.11 0.07; W(s) 1.49 -0.47 0.04"}}, "notes": ["Past the top further bonds part, to give SiCl* + Cl* + H*, so the path doesn't end at the equation's products, and any backward rate follows only from detailed balance."], "run_times": ["a search for a fragment's poses with the learned potential PET-MAD (68 atoms): 284 s on 16 vCPUs (AMD EPYC).", "a search for a step's saddles with the learned potential PET-MAD (68 atoms): 715 s on 16 vCPUs (Intel Xeon).", "rev-vdW-DF2 search for a saddle and its ends in our DFT code, with the learned potential PET-MAD choosing the steps, 2 runs (68 atoms): 921 to 1,042 s each on 16 vCPUs (Intel Xeon).", "rev-vdW-DF2 relaxation of a slab in our DFT code (64 atoms): 78 s on 16 vCPUs (Intel Xeon).", "rev-vdW-DF2 single point on a slab in our DFT code, with a search for lower electronic states, 3 runs (64 to 68 atoms): 122 to 326 s each on 16 vCPUs (AMD EPYC, Intel Xeon).", "r²SCAN+rVV10 single point on a slab in our DFT code, with a search for lower electronic states, 2 runs (64 to 68 atoms): 151 to 573 s each on 16 vCPUs (AMD EPYC, Intel Xeon).", "optB88-vdW single point on a slab in our DFT code, with a search for lower electronic states, 2 runs (64 to 68 atoms): 41 to 45 s each on 16 vCPUs (AMD EPYC).", "RPBE single point on a slab in our DFT code, with a search for lower electronic states, 2 runs (64 to 68 atoms): 29 to 37 s each on 16 vCPUs (AMD EPYC).", "searches for saddles and their ends with a learned potential, and not DFT (68 atoms): 16 s on one shared H100.", "rev-vdW-DF2 force constants of an adsorbate by finite differences in our DFT code (68 atoms): 856 s on 16 vCPUs (AMD EPYC)."]}